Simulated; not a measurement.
{"step": "Ta(CH3)3Cl2* → Ta(CH3)3Cl* + Cl*", "face": "TaSi₂(10-12)", "about": "Part of a network of reactions for the thermal atomic layer deposition of TaSi2 on itself. The slab was cut from the crystal at rev-vdW-DF2's lattice (a = 4.800, c = 6.586 Å), and is 7.6 Å thick, with its lowest 52% of atoms held and Si outermost. In rev-vdW-DF2 it had the lowest surface energy of 24 endings of 6 low-index faces that aren't polar, each in its smallest cell, at chemical potentials midway between those of the film's equilibria with its two neighbouring solids. In rev-vdW-DF2's tests of this slab with Cl, CO and an adatom, a finer k-mesh than the energies' moved an energy of adsorption by up to 0.009 eV (0.6%), a wider cell (where the site was the same) by 0.01 eV (0.7%), and more held layers by 0.06 eV (3.8%), where the percentages are of those energies' mean size.", "method": "Plane-wave PAW DFT in our DFT code. rev-vdW-DF2 made the structures and vibrations, from starts that learned potentials proposed, and r²SCAN+rVV10, optB88-vdW and RPBE are single points on those structures. optB88-vdW is close kin to rev-vdW-DF2, so their agreement shows little, and RPBE has no dispersion, so it binds large fragments too weakly. A star marks what is adsorbed. Each fragment is alone in its cell on a clean face, where a film that grows is crowded and rough. Energies are electronic, with no zero-point energy unless they say so. The slab is Ta27Si60, with its lowest 45 atoms held, in a cell of 1.53 nm² by 25 Å, with a dipole correction. Its k-mesh is 2×2 shifted for structures and 3×3 shifted for energies, which are extrapolated from a Gaussian smearing of 0.2 eV. Each energy had a search for lower electronic states. rev-vdW-DF2's also tested for a magnet, and the other methods have spin only where it found one. Wavenumbers are with the slab held still, so by the reduced mass the stretch of a bond to one of its atoms is too low, by up to about half where that atom is much the lighter. Reactants and products are each at their lowest found, and apart, from runs that aren't among those timed here. For a metal complex that any cycle doses, a whole silane, H2, O2, O3 and N2O, that is only among the forms in which it lands from the gas. Free molecules and solids were relaxed in rev-vdW-DF2 too, in cells and meshes of their own, and each method has one cutoff for them and the slab. Atoms count as bonded within 1.22 times the sum of their covalent radii plus 0.1 Å, and hollows of different stacking aren't told apart.", "search": "The learned potential PET-MAD began 18 scans and 40 guesses with the bonds half made, and refined the lowest, which it also tried at 24 other places. Another learned potential climbed from 32 copies of the lowest tops. DFT tried 2 of the lowest paths, and a lower one may exist. Moves between sites and conformers are taken to be faster than the step. One calculator jumped between all these structures, which is the likely cause of any warning on its trajectory's energy.", "known_errors": ["Against 15 barriers of small molecules on Ru, Rh, Ir and NiAl, derived from measurements (three are those of functionals that match molecular beams, one of them RPBE), the mean absolute error was 0.41 eV (46% of the mean size) in rev-vdW-DF2, 0.50 (55%) in r²SCAN+rVV10, 0.35 (39%) in optB88-vdW and 0.16 (18%) in RPBE. On average rev-vdW-DF2 put the 7 from the gas 0.56 eV (77%) too low, the 5 splittings on the surface 0.29 eV (31%) too low and the 3 recombinations 0.28 eV (22%) too high. In rev-vdW-DF2, 29 differences between them of over 0.2 eV (0.87 on average) were 58% off, and 86% had the right sign. So rev-vdW-DF2 missed our pass mark (0.2 eV and 25%, with differences under 50% off and 85% right in sign). RPBE met it. Trends between faces are barely tested. No measured case had a halogen, a precursor or a large ligand, or was on Mo or a silicide.", "In all 26 whole reactions that were checked against tabulated enthalpies (of metal halides, carbonyls and RuO₄), all four methods put the way from the gaseous precursor to the film too far uphill, by a mean 1.6 to 1.9 eV a molecule (47% to 57% of the mean size). Their spread doesn't show this error, and how it's shared among the steps is unknown.", "A random 162 steps were searched again on PET-MAD alone, about three times as hard and from another seed. In rev-vdW-DF2 its top was over 0.1 eV lower (about 14% of a typical barrier) in 24, and that much higher in 11. Only 10 of the lower ones were converged saddles that lead to the products, and those were at most 0.5 eV lower.", "As a test of the program alone, VASP made r²SCAN+rVV10 single points on the same structures for 1099 steps of smaller fragments without spin. Its barriers differed from our DFT code's by a mean 0.004 eV (0.6% of their mean size), and by at most 0.03."], "outcome": "The top is a saddle that was converged on DFT's forces, with a negative curvature along its mode. DFT relaxations from its two sides gave the structures before and after it. Those could stop at 0.05 eV/Å, so either may be a shelf and no true minimum.", "top_above_the_reactants_eV": {"rev-vdW-DF2": 0.24, "r²SCAN+rVV10": 0.24, "optB88-vdW": 0.24, "RPBE": 0.22, "range": "0.02 eV, 9% of their mean size (0.00 eV without RPBE)"}, "top_above_the_free_molecule_eV": {"rev-vdW-DF2": -1.01, "r²SCAN+rVV10": -1.02, "optB88-vdW": -0.85, "RPBE": 1.1, "range": "2.12 eV, 213% of their mean size (0.17 eV without RPBE)", "signs": "differ, but only by RPBE's"}, "reaction_energy_eV": {"rev-vdW-DF2": -0.13, "r²SCAN+rVV10": -0.23, "optB88-vdW": -0.11, "RPBE": -0.59, "range": "0.48 eV, 181% of their mean size (0.12 eV without RPBE)", "signs": "agree"}, "rates": {"about": "By transition-state theory, at kT/h over the highest in free energy of the top and the two sides, with no tunnelling, diffusion or count of equivalent paths. Where two fragments meet, a constant is per site, and is to be multiplied by both coverages. The adsorbate's atoms vibrate harmonically on a rigid slab, with imaginary modes and those under 50 cm⁻¹ raised to that, which understates the entropy of what is loosely bound.", "°C": [200, 300, 400], "forward": {"rev-vdW-DF2_zero_point_change_to_the_top_eV": -0.02, "rev-vdW-DF2_prefactor_over_the_top_at_300_°C_per_s": "7.1e+12", "log10_rate_constant_per_s": {"rev-vdW-DF2": [10.6, 11.0, 11.3], "r²SCAN+rVV10": [10.5, 11.0, 11.3], "optB88-vdW": [10.5, 10.9, 11.3], "RPBE": [10.7, 11.1, 11.4], "range": [0.2, 0.2, 0.1], "range_without_RPBE": [0.1, 0.1, 0.0]}}, "backward": {"rev-vdW-DF2_zero_point_change_to_the_top_eV": 0.06, "rev-vdW-DF2_prefactor_over_the_top_at_300_°C_per_s": "1.4e+11", "log10_rate_constant_per_s": {"rev-vdW-DF2": [6.6, 7.4, 7.9], "r²SCAN+rVV10": [5.6, 6.5, 7.2], "optB88-vdW": [6.9, 7.6, 8.0], "RPBE": [1.9, 3.5, 4.6], "range": [5.0, 4.1, 3.4], "range_without_RPBE": [1.3, 1.1, 0.8]}}, "from_the_gas": {"about": "Of an ideal gas that is trapped at every collision, and then either leaves or takes this step, on 15 sites a nm².", "collisions_per_site_and_s_at_10_Pa": [4700.0, 4300.0, 3900.0], "log10_chance_per_collision": {"rev-vdW-DF2": [0.0, -0.5, -1.5], "r²SCAN+rVV10": [0.0, -0.4, -1.4], "optB88-vdW": [-0.5, -1.8, -2.7], "RPBE": [-21.1, -18.9, -17.3], "range": [21.1, 18.5, 15.9], "range_without_RPBE": [0.5, 1.4, 1.3]}}}, "in_rev-vdW-DF2": {"apart": {"Ta(CH3)3Cl2*": "Ta to 3 Si and 3 Ta; C to 1 Si; C to 1 Ta; H to 1 Ta; Cl to 1 Ta (×2)", "Ta(CH3)3Cl*": "Ta to 5 Si and 2 Ta; C to 1 Ta; H to 1 Ta; Cl to 1 Si", "Cl*": "Cl to 1 Si and 1 Ta"}, "along_the_path": {"before": {"eV_against_the_top_on_the_structures_mesh": -0.24, "parting_Ta1–Cl14_Å": 2.56, "bonded": "Ta to 3 Si and 3 Ta; C to 1 Si; C to 1 Ta; H to 1 Ta; Cl to 1 Ta (×2)"}, "top": {"eV_against_the_top_on_the_structures_mesh": 0.0, "parting_Ta1–Cl14_Å": 3.19, "bonded": "Ta to 3 Si and 3 Ta; C to 1 Si; C to 1 Ta; H to 1 Ta; Cl to 1 Ta (×2)"}, "after": {"eV_against_the_top_on_the_structures_mesh": -0.2, "parting_Ta1–Cl14_Å": 3.87, "bonded": "Ta to 3 Si and 3 Ta; C to 1 Si; C to 1 Ta; H to 1 Ta; Cl to 1 Si and 1 Ta; Cl to 1 Ta"}}, "at_the_top": {"bonds_to_the_slab_Å": {"Ta1–Si(s)": [2.47, 2.51, 3.15], "Ta1–Ta(s)": [3.23, 3.38, 3.39], "C2–Si(s)": [1.96], "C10–Ta(s)": [2.69], "H11–Ta(s)": [2.1], "Cl14–Ta(s)": [2.58], "Cl15–Ta(s)": [2.57]}, "own_bonds_Å": {"Ta1–C2": 2.61, "Ta1–H5": 2.23, "Ta1–C6": 2.24, "Ta1–C10": 2.26, "C10–H11": 1.15, "Ta1–Cl15": 2.45}, "bader_charge_e": -1.16, "bader_charges_e": {"Ta1": 1.55, "C2": -0.7, "C6": -0.4, "C10": -0.45, "Cl14": -0.61, "Cl15": -0.6}, "work_function_eV": {"clean": 4.94, "with_it": 4.76}, "d_band_centre_of_the_bonded_atoms_when_clean_eV": 0.61, "largest_move_of_a_slab_atom_Å": 0.34, "wavenumbers_cm-1": "119i 75 102 106 117 123 155 178 187 219 226 238 251 271 298 320 368 384 446 465 473 609 624 696 721 736 755 1179 1236 1269 1288 1350 1386 1404 1408 1419 2433 2831 2913 2927 2958 2987 2996 2997 3034", "structure_Å": "Ta1 0.00 0.00 1.22; C2 -1.93 1.73 1.51; H3 -1.78 2.81 1.63; H4 -3.00 1.45 1.60; H5 -1.43 1.26 2.38; C6 -0.07 0.04 3.45; H7 0.37 -0.92 3.78; H8 0.55 0.85 3.86; H9 -1.07 0.11 3.92; C10 -1.89 -1.20 1.56; H11 -2.48 -1.90 0.87; H12 -2.67 -0.62 2.06; H13 -1.53 -1.98 2.26; Cl14 1.04 3.01 1.33; Cl15 2.34 -0.35 1.85; Si(s) 0.29 -0.26 -1.91; Ta(s) -2.05 -1.35 -1.11; Ta(s) 1.12 2.20 -1.11; Ta(s) 2.53 -0.63 -0.69; Si(s) -1.40 1.40 -0.34; Si(s) 0.27 -2.15 0.02"}}, "notes": ["In RPBE the reactant lies above the free molecule at this structure, so that method's rates here mean little."], "run_times": ["a search for a fragment's poses with the learned potential PET-MAD (102 atoms): 1,146 s on 16 vCPUs (AMD EPYC).", "a search for a step's saddles with the learned potential PET-MAD (102 atoms): 1,144 s on 16 vCPUs (Intel Xeon).", "rev-vdW-DF2 search for a saddle and its ends in our DFT code, with the learned potential PET-MAD choosing the steps (102 atoms): 1,032 s on 16 vCPUs (Intel Xeon).", "rev-vdW-DF2 relaxation of a slab in our DFT code (87 atoms): 36 s on 16 vCPUs (AMD EPYC).", "rev-vdW-DF2 single point on a slab in our DFT code, with a search for lower electronic states, 3 runs (87 to 102 atoms): 24 to 526 s each on 16 vCPUs (AMD EPYC).", "r²SCAN+rVV10 single point on a slab in our DFT code, with a search for lower electronic states, 2 runs (87 to 102 atoms): 135 to 236 s each on 16 vCPUs (AMD EPYC).", "optB88-vdW single point on a slab in our DFT code, with a search for lower electronic states, 2 runs (87 to 102 atoms): 43 to 94 s each on 16 vCPUs (AMD EPYC).", "RPBE single point on a slab in our DFT code, with a search for lower electronic states, 2 runs (87 to 102 atoms): 48 to 96 s each on 16 vCPUs (AMD EPYC, Intel Xeon).", "searches for saddles and their ends with a learned potential, and not DFT (102 atoms): 37 s on one shared H100.", "rev-vdW-DF2 force constants of an adsorbate by finite differences in our DFT code, 3 runs (102 atoms): 701 to 793 s each on 16 vCPUs (AMD EPYC, Intel Xeon)."]}